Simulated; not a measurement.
{"formula": "YCo2Ga3", "space_group": "Cmcm", "property": "electric field gradients and quadrupole couplings", "method": {"name": "r²SCAN", "program": "dft", "known_error": "In our tests on 74 crystals, none a known magnet or with a U, 83 quadrupole couplings lay typically 10% from the measured ones, but small ones can be far off, and in four salts with nearly degenerate d orbitals Fe's Mössbauer splittings were mostly 1.6 to 3 times too large."}, "notes": ["The gradients are for atoms at rest. Vzz is the tensor's principal value of largest size. A coupling is the size of eQVzz/h, for the isotope's tabulated quadrupole moment Q (Stone, IAEA, INDC(NDS)-0833, 2021). A site's number counts its element's sites in the structure's order.", "The gradients are those of the magnetic state, whose order, uneven filling of the orbitals or slight distortion can give a site a gradient or an asymmetry that the structure's symmetry forbids. Where it makes a site's atoms differ, the largest is given. An NQR line leaves out the hyperfine field of that order, which would split it.", "The remaining notes are on the crystal's structure and ground state.", "r²SCAN puts the magnetic metals Cr, Fe and Co too low in energy beside many of their compounds, so one that has been made can seem unstable, most of all where that element is among its competing phases.", "r²SCAN can give a metal moments that are too large, or that the real one lacks, and can choose the wrong order."], "caution": "Some of these results are doubtful; see the notes after them.", "structure": {"cell": {"a": 9.203, "b": 7.694, "c": 5.293}, "sites": [["Y", "4c", 0, 0.1483, 0.25], ["Co", "8e", 0.2831, 0, 0], ["Ga", "4c", 0, 0.5323, 0.25], ["Ga", "8g", 0.1804, 0.7802, 0.25]], "relaxed_in": "r²SCAN", "starting_structure": "a calculated one from the Open Quantum Materials Database"}, "values": {"sites": {"Y": {"Vzz_1e21_V_per_m2": -5.63, "asymmetry": 0.11}, "Co": {"Vzz_1e21_V_per_m2": 2.73, "asymmetry": 0.5, "isotope": "59Co", "quadrupole_coupling_size_MHz": 27.8, "highest_NQR_line_MHz": 5.8}, "Ga1": {"Vzz_1e21_V_per_m2": -8.95, "asymmetry": 0.75, "Vzz_axis": "along a", "isotope": "69Ga", "quadrupole_coupling_size_MHz": 37.0, "highest_NQR_line_MHz": 20.2}, "Ga2": {"Vzz_1e21_V_per_m2": -7.8, "asymmetry": 0.7, "Vzz_axis": "at 39° to its shortest bond (to Co)", "isotope": "69Ga", "quadrupole_coupling_size_MHz": 32.2, "highest_NQR_line_MHz": 17.4}}}, "ground_state": {"method": "r²SCAN", "program": "dft", "energy_above_hull_meV_per_atom": 53, "magnetic_order": "antiferromagnetic"}, "notes_on_the_results": {"notes": ["By Löwdin's projections, Ga1's p orbital along the axis of Vzz holds 0.89 electrons, and the two across it 0.76 each on average; Ga2's p orbital along the axis of Vzz holds 0.88 electrons, and the two across it 0.77 each on average. These counts move charge from anions to cations, so they compare only between sites with like neighbours, and to about 0.03 electron. In our tests an imbalance of under 0.2 electron followed the gradient poorly.", "At Y and Co, a coarser mesh of k-points may change the gradient by up to a quarter, or by 0.04 × 10²¹ V/m² where it is small."]}, "run_times": {"this_property": ["r²SCAN single point with electric field gradients, 2 runs (12 atoms, spin-polarised): 1.9 min (490 k-points) and 3.0 min (972 k-points) on 16 vCPUs.", "r²SCAN single point (12 atoms, 490 k-points, spin-polarised): 87 s on 16 vCPUs (AMD EPYC).", "Together these used 1.7 vCPU-hours."]}}